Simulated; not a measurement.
{"formula": "Na3RuCl7", "space_group": "Cm", "property": "relaxed structure and formation energy", "method": {"name": "r²SCAN+rVV10", "program": "dft"}, "notes": ["A learned potential took the relaxation's first steps, and DFT finished it. No distortion of lower symmetry was looked for, except any that an order of spins or orbitals brings, so the crystal may be unstable against one.", "The hull is built from a list of measured and predicted phases of these elements, in the same method. Most of those were relaxed by a learned potential and then loosely by DFT, which in a few left the potential's cell as it was.", "In our tests the cohesive energies of 22 transition metals missed by 0.4 eV per atom on average, and a compound carries its elements' errors in proportion.", "A label such as Na1 counts that element's sites, in the structure's order.", "The formation energy is relative to bcc Na, hcp Ru and Cl₂ molecules.", "Our list of phases has no other structure of this formula, so none was compared.", "Its gap is called direct or indirect in the zone of the magnetic cell, which is twice as large as the crystal's primitive cell and folds its bands.", "Without a U, the gap in r²SCAN+rVV10 of a compound with moments on an open d shell can be several times too narrow.", "The calculation leaves out spin–orbit coupling, which is strong on Ru, and can change or remove the moments, and with them the order and any gap.", "r²SCAN+rVV10 can choose the wrong magnetic order, or give one to a crystal that really has none."], "caution": "Some of these results are doubtful; see the notes after them.", "values": {"formation_energy_eV_per_atom": -1.462, "energy_above_hull_meV_per_atom": 81, "cohesive_energy_eV_per_atom": 3.21, "band_gap_eV": 0.39, "gap_is_direct": false, "least_direct_gap_eV": 0.51, "density_g_per_cm3": 2.34, "volume_Å3_per_atom": 26.94, "magnetic_order": "antiferromagnetic", "kind_of_order_is_decided_in_this_method": false, "net_moment_μB_per_formula_unit": 0.0, "dimensions_of_bonding": 3, "is_polar": true, "nearest_neighbours_Å": {"Ru–Cl": 2.32, "Na–Cl": 2.57}, "neighbours": {"Na1": "6 Cl at 2.63 to 2.97 Å", "Na2": "5 Cl at 2.57 to 2.80 Å", "Ru": "6 Cl at 2.32 to 2.39 Å [RuCl₆ octahedron]", "Cl1": "3 Na (2 at 2.57 and 1 at 2.63 Å)", "Cl2, Cl4 and Cl5": "1 Ru at 2.32 to 2.35 Å and 2 Na at 2.74 to 2.97 Å", "Cl3": "1 Ru at 2.39 Å and 3 Na (2 at 2.73 and 1 at 2.82 Å)"}, "shortest_distances_of_other_pairs_Å": {"Na–Ru": 3.6, "Na–Na": 3.84}, "lowest_mixture_of_other_formulas": [{"formula": "Na2RuCl6", "space_group": "P2_1/c", "share_of_atoms": 0.818, "formation_energy_eV_per_atom": -1.409, "structure_is_from": "Alexandria"}, {"formula": "NaCl", "space_group": "Fm-3m", "share_of_atoms": 0.182, "formation_energy_eV_per_atom": -2.147, "structure_is_from": "the Materials Project"}], "energy_above_that_mixture_meV_per_atom": 81}, "structure": {"cell": {"a": 10.61, "b": 8.439, "c": 6.645, "beta": 94.86}, "sites": [["Na", "2a", 0, 0, 0], ["Na", "4b", 0.1694, 0.2725, 0.4725], ["Ru", "2a", 0.6596, 0, 0.9714], ["Cl", "2a", 0.0705, 0, 0.3891], ["Cl", "2a", 0.5307, 0, 0.2413], ["Cl", "2a", 0.795, 0, 0.7012], ["Cl", "4b", 0.0327, 0.3048, 0.8056], ["Cl", "4b", 0.2873, 0.3036, 0.1239]], "relaxed_in": "r²SCAN+rVV10", "before_relaxation": {"source": "a calculated one from the Alexandria database", "space_group": "Cm", "cell": {"a": 11.506, "b": 8.587, "c": 6.781, "beta": 94.42}, "sites": [["Na", "2a", 0, 0, 0], ["Na", "4b", 0.185, 0.2711, 0.462], ["Ru", "2a", 0.6817, 0, 0.9643], ["Cl", "2a", 0.0966, 0, 0.3675], ["Cl", "2a", 0.563, 0, 0.2325], ["Cl", "2a", 0.8053, 0, 0.6933], ["Cl", "4b", 0.0641, 0.3056, 0.8061], ["Cl", "4b", 0.3023, 0.3075, 0.1145]]}}, "notes_on_the_results": {"notes": ["The lowest orders that were compared lie within 1 meV per magnetic atom of each other, so in this method the crystal would order only below about 10 K, if at all, unless other pairs of spins couple more strongly.", "Through its 6 Cl, Na1 shares a face with 1 Ru, and corners with 8 Na (Na–Cl–Na 107 to 135°) and 2 Ru. Through its 5 Cl, Na2 shares edges with 1 Na and 2 Ru, and corners with 5 Na (Na–Cl–Na 107 to 135°). Through its 6 Cl, Ru shares a face with 1 Na, edges with 4 Na, and corners with 2 Na.", "The magnetic order is undecided, since the lowest states are too close to rank with confidence.", "The gap depends on the order: in r²SCAN+rVV10 and on the same k-points, another state, with a net moment of 2.0 μB per formula unit, has a gap that is 0.12 eV narrower."], "on_the_method": {"known_error": "On compounds with a large volume per atom in our tests, it missed measured formation enthalpies by 0.06 eV per atom and volumes by 1.7% on average. Its competing phases and elements may have used any of our builds. Put on one zero, their energies agreed within 0.13 meV per atom in nine of ten, but about one magnetic run in fifty ended in another state."}}, "run_times": {"relaxation_and_ground_state": ["The learned potential PET-MAD, first guess at the structure, which DFT may not use (11 atoms): 11 s on 4 vCPUs (Intel Xeon).", "r²SCAN+rVV10 single point, 5 runs (11 atoms): from 22 s (48 k-points, light settings) to 39 s (36 k-points, spin-polarised) on 4 vCPUs (Intel Xeon), summing to 2.9 min.", "r²SCAN+rVV10 single point, 15 runs (spin-polarised): from 9 s (11 atoms, 144 k-points) to 59 s (22 atoms, 72 k-points) on 16 vCPUs, summing to 4.8 min.", "r²SCAN+rVV10 relaxation, 3 runs (spin-polarised): from 23 s (22 atoms, 36 k-points, 2 steps) to 45 s (22 atoms, 32 k-points, 8 steps) on 16 vCPUs (Intel Xeon), summing to 93 s.", "r²SCAN+rVV10 single point with band energies, 2 runs (22 atoms, 72 k-points, spin-polarised): 58 s (bands at 10 k-points) and 2.1 min (bands at 77 k-points) on 16 vCPUs (Intel Xeon).", "Together these used 2.7 vCPU-hours."]}}